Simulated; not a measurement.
{"formula": "AlSe", "space_group": "P6_3mc", "property": "lattice thermal conductivity", "of": {"temperature_K": 600}, "method": {"name": "the phonons' Boltzmann equation with three-phonon, four-phonon and isotope scattering, and wave-like tunnelling between branches, on forces from r²SCAN+rVV10", "program": "The DFT code, phono3py 4.13 and FourPhonon 1.3, with our own scripts for the force constants", "known_error": "In our test of r²SCAN+rVV10 near 300 K on 14 crystals of layers or chains, and none of molecules, it was typically a factor of 1.4 from the measured value, and mostly too high."}, "notes": ["The conductivity is a mean over directions, for the perfect lattice as it is at 0 K, whether or not that survives to this temperature.", "The force constants were fitted to the forces in 84 randomly displaced supercells, with Born charges found by perturbation theory with r²SCAN.", "Across weak bonds the value is the least sure: in three layered crystals, other random supercells moved it by 11 to 24%, and the ratio of the best direction to the worst by up to 37%.", "The strongest bonds set the cubic forces' share, which says little of a loosely held atom.", "The carriers' medians are weighted by the heat that each mode carries, and that of the free path needn't be the product of the other two. These medians follow whichever modes still carry the heat, so more scattering can raise them.", "The carriers' speed along a direction is only its part that way, and the figures that name no direction are of the mean.", "Branches are counted from the lowest at each wavevector.", "The phonons' mesh has 507 wavevectors, and a listed mode's share of the heat is that of all its equivalent wavevectors together. The modes nearest Γ also stand for the longer waves that the mesh misses, so their shares, and those of the lowest frequencies, depend on the mesh. The four-phonon rates are sampled at random, so the lifetime and share of a mode that is scattered mostly that way can be far off.", "Tunnelling between branches is in the conductivity, and is left out of the shares of the heat and of the medians.", "The grains' walls are taken to scatter every phonon. The values by axis within one grain include tunnelling.", "An element's sites are numbered in the order in which the structure lists them.", "Wavevectors q are in the reciprocal axes of the conventional cell.", "The remaining notes are on the crystal's structure and ground state.", "The gap in r²SCAN+rVV10 is typically 20 to 30% too narrow, by our tests."], "caution": "Some of these results are doubtful; see the notes after them.", "values": {"conductivity_W_per_m_K": 11, "conductivity_by_axis_W_per_m_K": {"a": 16, "b": 16, "c": 0.77}, "isotopically_pure_conductivity_W_per_m_K": 12, "conductivity_in_100_nm_grains_W_per_m_K": 6.8, "conductivity_by_axis_within_one_100_nm_grain_W_per_m_K": {"a": 9.9, "b": 9.9, "c": 0.48}, "frequency_below_which_heat_is_carried_in_100_nm_grains_cm-1": {"50%": 79, "90%": 119}, "percent_of_heat_by_the_lowest_three_branches_in_100_nm_grains": 13, "lattice_thermal_diffusivity_mm2_per_s": 6.7, "isochoric_heat_capacity_MJ_per_m3_K": 1.61, "heat_carriers": {"median_free_path_nm": 45, "median_speed_km_per_s": 2.5, "median_lifetime_ps": 17, "percent_of_heat_capacity_that_carries_half_the_heat": 3.6}, "heat_carriers_along_the_best_direction": {"median_speed_km_per_s": 2.2, "median_lifetime_ps": 17, "percent_of_heat_capacity_that_carries_half_the_heat": 2.4}, "heat_carriers_along_the_worst_direction": {"median_speed_km_per_s": 1.4, "median_lifetime_ps": 32, "percent_of_heat_capacity_that_carries_half_the_heat": 0.1}, "frequency_below_which_heat_is_carried_cm-1": {"50%": 67, "90%": 113}, "percent_of_heat_by_frequency_cm-1": {"0 to 40": 13, "40 to 60": 25, "60 to 80": 23, "80 to 100": 14, "100 to 120": 18, "120 to 140": 4, "over 140": 3}, "percent_of_heat_by_branch": {"1": 5, "2": 5, "3": 5, "4": 3, "5": 7, "6": 6, "7 to 48": 68}, "modes_that_carry_the_most_heat": [{"branch": 9, "at": "q = (1/13, 0, 1/3)", "equivalent_wavevectors": 12, "frequency_cm-1": 42, "speed_km_per_s": 4.9, "lifetime_ps": 57, "percent_of_heat": 6.4}, {"branch": 9, "at": "q = (1/13, 0, 0)", "equivalent_wavevectors": 6, "frequency_cm-1": 41, "speed_km_per_s": 4.9, "lifetime_ps": 45, "percent_of_heat": 2.9}, {"branch": 3, "at": "q = (1/13, 0, 1/3)", "equivalent_wavevectors": 12, "frequency_cm-1": 25, "speed_km_per_s": 2.9, "lifetime_ps": 62, "percent_of_heat": 2.5}, {"branch": 10, "at": "q = (1/13, 0, 1/3)", "equivalent_wavevectors": 12, "frequency_cm-1": 43, "speed_km_per_s": 4.7, "lifetime_ps": 38, "percent_of_heat": 2.3}, {"branch": 2, "at": "q = (1/13, 0, 0)", "equivalent_wavevectors": 6, "frequency_cm-1": 25, "speed_km_per_s": 3.0, "lifetime_ps": 88, "percent_of_heat": 2.0}, {"branch": 11, "at": "q = (1/13, 0, 1/3)", "equivalent_wavevectors": 12, "frequency_cm-1": 45, "speed_km_per_s": 4.3, "lifetime_ps": 21, "percent_of_heat": 1.2}, {"branch": 12, "at": "q = (1/13, 0, 1/3)", "equivalent_wavevectors": 12, "frequency_cm-1": 46, "speed_km_per_s": 4.2, "lifetime_ps": 21, "percent_of_heat": 1.2}, {"branch": 4, "at": "q = (1/13, 0, 1/3)", "equivalent_wavevectors": 12, "frequency_cm-1": 27, "speed_km_per_s": 2.8, "lifetime_ps": 49, "percent_of_heat": 1.1}], "heat_capacity_weighted_anharmonic_linewidth_percent_of_frequency": 1.5, "cubic_forces_at_classical_thermal_displacements_percent_of_harmonic": 24, "four_phonon_percent_of_heat_carrying_phonons_scattering": 22, "tunnelling_percent_of_conductivity": 1}, "structure": {"cell": {"a": 3.746, "c": 32.928}, "sites": [["Al", "2a", 0, 0, 0], ["Al", "2a", 0, 0, 0.0783], ["Al", "2b", "1/3", "2/3", 0.2503], ["Al", "2b", "1/3", "2/3", 0.3286], ["Se", "2a", 0, 0, 0.2155], ["Se", "2a", 0, 0, 0.3634], ["Se", "2b", "1/3", "2/3", 0.1131], ["Se", "2b", "1/3", "2/3", 0.9652]], "relaxed_in": "r²SCAN+rVV10", "starting_structure": "a guess, made by putting other elements into another crystal's structure, and relaxing or resizing it with learned potentials"}, "ground_state": {"method": "r²SCAN+rVV10", "program": "dft", "energy_above_hull_meV_per_atom": 11, "magnetic_order": "none"}, "notes_on_the_results": {"notes": ["The conductivity would be 37% higher without four-phonon scattering, and 11% lower in the relaxation-time approximation.", "Our own correction for the longest sound waves, which phono3py's mesh samples poorly, gives 8% of the conductivity.", "By the fitted force constants, the lowest optical mode at Γ is 14 cm⁻¹, moving the atoms mostly perpendicular to c, with 74% of its kinetic energy on Se (34% on Se4 and 32% on Se3) and 26% on Al (12% on Al1 and 11% on Al2); and the lowest mode of the waves that double the cell, at A, is 8 cm⁻¹, moving the atoms mostly perpendicular to c, with 75% of its kinetic energy on Se (19% on Se3 and 19% on Se1) and 25% on Al. Under 40 cm⁻¹ the fit can be off by tens of cm⁻¹, and can hide a weak instability. A mode can be low because its atoms are heavy, so these shares needn't show which atom is held most loosely.", "In its harmonic spectrum, by frozen waves, a mode at Γ or on the zone's boundary is too soft, beside the calculation's noise, to be sure of its frequency or that it's real.", "The remaining notes are on the crystal's structure and ground state.", "The crystal's relaxation moved far from the starting structure."]}, "run_times": {"this_property": ["Drawing of randomly displaced supercells: 2 s on 4 vCPUs (Intel Xeon).", "r²SCAN+rVV10 single point, 88 runs: from 13 s (48 atoms, 10 k-points) to 74 s (80 atoms, 12 k-points) on 16 vCPUs (Intel Xeon), summing to 42 min.", "r²SCAN DFPT permittivity and Born charges with their ground state (16 atoms, 49 k-points, further k-points of its own for the field's response): 58 s on 16 vCPUs (Intel Xeon).", "phono3py and FourPhonon, phonon Boltzmann transport with three-phonon scattering and randomly sampled four-phonon processes, after a fit of force constants to given forces (16 atoms, 507 three-phonon q-points): 5.3 min on 16 vCPUs (AMD EPYC).", "Together these used 13 vCPU-hours."]}}